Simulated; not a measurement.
{"formula": "VRh4Ge2", "space_group": "R-3m", "property": "plasma frequency and Fermi velocity", "method": {"name": "r²SCAN", "program": "The DFT code and BoltzTraP2 26.3.1", "known_error": "In our tests on 28 metals, its plasma frequencies missed the measured ones by 13% in the median and were mostly too high, most of all in the magnets Fe and FeSn, at 1.7 and 2.6 times the measured."}, "notes": ["BoltzTraP2 interpolated the bands from 791 irreducible k-points. The sums over the Fermi surface are at 300 K, without spin–orbit coupling, averaged over magnetic domains. The plasma frequency is Drude's, unscreened. All electrons are taken to have one mean free path λ, which isn't calculated. Correlations that make electrons heavier are left out.", "These are the figures of the magnetic order that is given, and can change much with that order.", "The remaining notes are on the crystal's structure and ground state.", "r²SCAN can give a metal moments that are too large, or that the real one lacks, and can choose the wrong order."], "structure": {"cell": {"a": 4.168, "c": 20.425}, "sites": [["V", "3a", 0, 0, 0], ["Rh", "6c", 0, 0, 0.124], ["Rh", "6c", 0, 0, 0.3739], ["Ge", "6c", 0, 0, 0.2455]], "relaxed_in": "r²SCAN", "starting_structure": "a calculated one from the Alexandria database"}, "values": {"plasma_frequency_eV": 2.1, "rms_fermi_velocity_1e5_m_per_s": 3.24, "resistivity_times_mean_free_path_1e-16_ohm_m2": 38.2, "lowest_plasma_frequency_eV": 2.0, "highest_plasma_frequency_eV": 2.15, "resistivity_times_mean_free_path_along_best_axis_1e-16_ohm_m2": 36.4, "resistivity_times_mean_free_path_along_worst_axis_1e-16_ohm_m2": 42.4}, "ground_state": {"method": "r²SCAN", "program": "dft", "energy_above_hull_meV_per_atom": 36, "magnetic_order": "antiferromagnetic"}, "notes_on_the_results": {"notes": ["The plasma frequency is 2.15 eV in the ab plane and 2.00 along c, with a root mean square of 2.10. On their own k-mesh, these sums have 0.24 states per eV and atom at the Fermi level.", "The resistivity times λ is 36.4 × 10⁻¹⁶ Ω m² in the ab plane and 42.4 along c, with a harmonic mean of 38.2."]}, "run_times": {"this_property": ["r²SCAN single point with band energies, 6 runs (14 atoms, 432 k-points, spin-polarised): from 46 s (bands at 121 k-points) to 78 s (bands at 320 k-points) on 16 vCPUs (AMD EPYC), summing to 6.2 min.", "BoltzTraP2, band interpolation and Boltzmann transport, 3 runs (14 atoms, 18 bands): from 6 s (121 irreducible k-points) to 11 s (791 irreducible k-points) on 4 vCPUs (AMD EPYC), summing to 24 s.", "Together these used 1.7 vCPU-hours."]}}